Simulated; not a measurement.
{"formula": "Y2Rh3IrSi4", "space_group": "P-4m2", "property": "relaxed structure and formation energy", "method": {"name": "r²SCAN", "program": "dft", "known_error": "On alloys and other crystals with few anions or none in our tests, it missed measured formation enthalpies by 0.05 eV per atom and volumes by 1.5% on average. Its competing phases and elements may have used one too. Put on one zero, their energies agreed within 0.13 meV per atom in nine of ten, but about one magnetic run in fifty ended in another state."}, "notes": ["A learned potential took the relaxation's first steps, and DFT finished it. No distortion of lower symmetry was looked for, except any that an order of spins or orbitals brings, so the crystal may be unstable against one.", "The values with spin–orbit coupling rest on a further run, with no atom moved. All the others leave it out.", "The hull is built from a list of measured and predicted phases of these elements, in the same method. Most of those were relaxed by a learned potential and then loosely by DFT, which in a few left the potential's cell as it was.", "In our tests the cohesive energies of 22 transition metals missed by 0.4 eV per atom on average, and a compound carries its elements' errors in proportion.", "The states at the Fermi level are averaged over about 0.1 eV.", "A label such as Rh1 counts that element's sites, in the structure's order.", "Our list of phases has no other structure of this formula, so none was compared."], "values": {"formation_energy_eV_per_atom": -1.192, "energy_above_hull_meV_per_atom": 0, "cohesive_energy_eV_per_atom": 6.23, "band_gap_eV": 0.0, "states_at_fermi_level_per_eV_per_atom": 0.39, "unenhanced_sommerfeld_coefficient_mJ_per_K2_per_mol_of_atoms": 0.93, "density_g_per_cm3": 8.07, "volume_Å3_per_atom": 16.28, "magnetic_order": "none", "formation_energy_with_spin_orbit_eV_per_atom": -1.187, "band_gap_with_spin_orbit_eV": 0.0, "states_at_fermi_level_with_spin_orbit_per_eV_per_atom": 0.4, "dimensions_of_bonding": 3, "is_polar": false, "nearest_neighbours_Å": {"Ir–Si": 2.39, "Rh–Si": 2.39, "Y–Si": 3.11}, "neighbours": {"Y": "8 Si at 3.11 Å, 6 Rh (2 at 3.20 and 4 at 3.21 Å) and 2 Ir at 3.20 Å", "Rh1 and Rh2": "4 Si at 2.39 Å, 4 Rh at 2.86 Å and 4 Y at 3.21 Å", "Rh3": "4 Si at 2.39 Å, 4 Ir at 2.86 Å and 4 Y at 3.20 Å", "Ir": "4 Si at 2.39 Å, 4 Rh at 2.86 Å and 4 Y at 3.20 Å", "Si1": "2 Rh at 2.39 Å, 2 Ir at 2.39 Å, 1 Si at 2.44 Å and 4 Y at 3.11 Å", "Si2": "4 Rh at 2.39 Å, 1 Si at 2.44 Å and 4 Y at 3.11 Å"}, "lowest_mixture_of_other_formulas": [{"formula": "YRh2Si2", "space_group": "I4/mmm", "share_of_atoms": 0.5, "formation_energy_eV_per_atom": -1.194, "structure_is_from": "the Materials Project"}, {"formula": "YRhIrSi2", "space_group": "I-4m2", "share_of_atoms": 0.5, "formation_energy_eV_per_atom": -1.19, "structure_is_by_analogy": true}], "energy_above_that_mixture_meV_per_atom": 0}, "structure": {"cell": {"a": 4.046, "c": 9.946}, "sites": [["Y", "2g", 0, 0.5, 0.2504], ["Rh", "1a", 0, 0, 0], ["Rh", "1b", 0.5, 0.5, 0], ["Rh", "1c", 0.5, 0.5, 0.5], ["Ir", "1d", 0, 0, 0.5], ["Si", "2g", 0, 0.5, 0.6278], ["Si", "2g", 0, 0.5, 0.873]], "relaxed_in": "r²SCAN", "before_relaxation": {"source": "a guess, made by putting other elements into another crystal's structure, and relaxing or resizing it with learned potentials", "space_group": "P-4m2", "cell": {"a": 4.051, "c": 9.936}, "sites": [["Y", "2g", 0, 0.5, 0.2503], ["Rh", "1a", 0, 0, 0], ["Rh", "1b", 0.5, 0.5, 0], ["Rh", "1c", 0.5, 0.5, 0.5], ["Ir", "1d", 0, 0, 0.5], ["Si", "2g", 0, 0.5, 0.6278], ["Si", "2g", 0, 0.5, 0.8737]]}}, "notes_on_the_results": {"notes": ["The formation energy is relative to hcp Y (ferromagnetic in r²SCAN, unlike the real metal; the moments lower it by about 40 meV per atom), fcc Rh, fcc Ir and diamond Si.", "The relaxed crystal is itself among the listed phases, one built by analogy with a form of La₂Rh₃IrGe₄.", "No lower state came from starting with parallel or opposed spins."]}, "run_times": {"relaxation_and_ground_state": ["The learned potential PET-MAD, first guess at the structure, which DFT may not use (10 atoms): 15 s on 4 vCPUs (Intel Xeon).", "r²SCAN single point, 10 runs (10 atoms): from 11 s (196 k-points, light settings) to 26 s (576 k-points) on 4 vCPUs (AMD EPYC), summing to 3.2 min.", "r²SCAN single point, 2 runs (20 atoms, 108 k-points, spin-polarised, light settings): 23 to 24 s each on 16 vCPUs (AMD EPYC).", "r²SCAN relaxation (10 atoms, 256 k-points, 4 steps): 11 s on 16 vCPUs (AMD EPYC).", "r²SCAN single point with band energies (10 atoms, 294 k-points, bands at 148 k-points): 12 s on 16 vCPUs (AMD EPYC).", "r²SCAN single point with density of states (10 atoms, 147 k-points, 1,176-point k-mesh for the density of states): 16 s on 4 vCPUs (AMD EPYC).", "r²SCAN+SOC single point with density of states (10 atoms, 147 k-points, 1,176-point k-mesh for the density of states): 32 s on 16 vCPUs (AMD EPYC).", "Together these used 42 vCPU-minutes."]}}